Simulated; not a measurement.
{"formula": "Zr2WO4(PO4)2", "space_group": "Pbcn", "property": "point defect", "of": {"defect": "Zr on W's site"}, "method": {"name": "r²SCAN supercell at one k-point, searched from several starting structures in PBEsol, relaxed in VASP, given its energies by single points in our DFT code, corrected for its size, and set against HSE06's band edges", "program": "VASP 6.6.1 for the supercells' structures, with our DFT code for their energies, our DFT code for the band edges and the permittivity, and pydefect 0.10.1 for the correction", "known_error": "This sort of defect wasn't checked systematically, but donors' levels deeper than 0.1 eV were 0.4 eV from measured ones on average, and anion vacancies' 0.6 eV, and localised holes were up to 0.8 eV too deep; formation energies were 0.5 eV off for Schottky and Frenkel pairs, nearly all in halides, and a like calculation of neutral oxygen vacancies was 0.8 eV off. All those tests but the oxygen vacancies' had VASP's energies for the supercells, and not our DFT code's. The cells weren't relaxed again in our DFT code, which would usually change the energies only slightly. A capture's relaxation and emission peak are more sensitive to that."}, "notes": ["Charges from +2 to −2 were calculated, in a supercell of 68 atoms whose images lie 9.2 Å apart. There, at one mean-value k-point, away from Γ, VASP relaxed 20 defect structures with PBEsol, and then, with r²SCAN, the best at each charge that the defect held. A relaxation stops, often at its first step in the second functional, once it is predicted to gain under 4 meV more in the first or 8 meV in the second, and that gain is counted. One that runs out of steps may have up to 50 meV left. The size correction (after Kumagai and Oba) uses a static permittivity of 8.0 to 9.4 by axis.", "Where Zr has a partly filled d or f shell, its levels are less sure, since r²SCAN misplaces such a shell.", "Its structure at a charge of 0 isn't described here, and may differ by bonds that are broken or made. Only the nearest neighbours are listed, so longer bonds may be left out. In such a compound of W, HSE06's gap may be too wide as well as too narrow, and the levels' depths err with it. The edges' error also passes into the formation energies of charged states, and of those with a shallow or localised carrier.", "The remaining notes are on the crystal's structure and ground state.", "In a wide-gap oxide of Ti, V, Nb, Ta, Mo or W, the gap in r²SCAN is typically 0 to 15% below the measured edge of absorption, by our tests."], "caution": "Some of these results are doubtful; see the notes after them.", "values": {"host_band_gap_eV": 5.28, "stable_charges": null, "transition_levels": [{"charges": "+1/0", "above_valence_band_eV": null, "below_conduction_band_eV": null}, {"charges": "0/-1", "above_valence_band_eV": null, "below_conduction_band_eV": null}, {"charges": "-1/-2", "above_valence_band_eV": 2.06, "below_conduction_band_eV": 3.21, "kind": "hole localised at the defect"}], "formation_energy_with_fermi_level_at_valence_band_top_eV": {"+1": 3.23, "0": null, "-1": 6.47, "-2": 8.53}, "formation_energy_with_fermi_level_in_mid_gap_eV": 3.25, "growth_for_these_energies": {"favours_the_defect": "most", "chemical_potentials_from_elements_at_0_K_eV": {"Zr": -9.03, "W": -5.95}, "in_equilibrium_with": ["O₂ gas at 1000 K and 1 bar", "solid WO₃ from the Materials Project", "solid ZrO₂ from the Materials Project"]}, "opposite_growth": {"chemical_potentials_from_elements_at_0_K_eV": {"Zr": -6.93, "W": -2.39}, "in_equilibrium_with": ["solid WO₃ from the Materials Project", "solid Zr₂O(PO₄)₂ from the Materials Project", "solid W₉O₂₆ (structure by analogy)", "solid W₇O₁₇(PO₄)₂ from the Materials Project"], "adds_to_formation_energy_eV": 1.46}, "unpaired_electrons": {"+1": 1, "0": 0, "-1": 1, "-2": 0}, "capture_of_a_carrier": {"charge_before": -1, "captures": "electron", "zero_phonon_line_eV": 3.21, "relaxation_energy_eV": 1.44, "mean_phonon_energy_meV": 64, "huang_rhys_factor": 22.5, "classical_barrier_to_nonradiative_capture_eV": 0.55, "emission_peak_if_radiative_eV": 1.77, "emission_width_at_300_K_eV": 0.78}}, "structure": {"cell": {"a": 12.385, "b": 9.23, "c": 9.407}, "sites": [["Zr", "8d", 0.1307, 0.226, 0.0479], ["W", "4c", 0, 0.5384, 0.25], ["P", "8d", 0.1433, 0.1169, 0.3947], ["O", "8d", 0.0279, 0.1698, 0.4168], ["O", "8d", 0.0701, 0.3503, 0.8727], ["O", "8d", 0.0939, 0.4263, 0.1602], ["O", "8d", 0.1517, 0.0449, 0.9289], ["O", "8d", 0.1764, 0.1412, 0.239], ["O", "8d", 0.2192, 0.2008, 0.4935]], "relaxed_in": "r²SCAN", "starting_structure": "a calculated one from the Materials Project"}, "ground_state": {"method": "r²SCAN", "program": "our DFT code", "energy_above_hull_meV_per_atom": 5, "magnetic_order": "none"}, "notes_on_the_results": {"notes": ["Aligned by the mean electrostatic potential, HSE06's valence-band top lies 0.78 eV below r²SCAN's, and its conduction-band bottom 0.36 eV above r²SCAN's, whose gap is 4.14 eV with the supercell's settings. These values leave out spin–orbit coupling, which narrows the ground state's gap by 0.02 eV. Unless it is said below, a deep level stays put while those edges move, so its depth changes by that edge's shift.", "The formation energies and levels are from single points in our DFT code with r²SCAN, at the same k-point, on the structures that VASP relaxed: the perfect cell's and the defect's at charges of +2, +1, 0, −1 and −2, and also as the trapped hole distorts it. The elements' energies are our DFT code's too, as the chemical potentials are. The structures, the spins, the orbitals that decide which states count and the relaxation that follows a capture are VASP's. So are r²SCAN's own gap and band edges above, and the energy by which the perfect crystal traps a carrier, which therefore compares only roughly with the energies here.", "The charges' crossing (+1/−2) lies 1.77 eV above the valence-band top. At the level (−1/−2) the hole is localised on a single O (one with 2 Zr neighbours). Its energy is taken from the orbital that it empties, in the distorted cell with that orbital filled, since r²SCAN would spread it out, and moves with the valence-band top from r²SCAN to HSE06.", "At a charge of −2, it has 4 O at 1.95 Å, where W had 4 O at 1.77 Å. At a charge of +1, with one unpaired electron and 94% of the atoms' spin on two O, it has 5 O at 1.90 to 2.25 Å, where W had 4 O at 1.77 Å, and lies 1.3 Å off the site, and one O atom has moved 1.5 Å off its site, and two O have formed a bond of 1.35 Å. At a charge of −1 the defect has the localised hole. 77% of its orbital is on one O. The O's 2 bonds to Zr, of 1.96 Å, lengthen by between 0.10 and 0.20 Å.", "These energies put the crystal 5 meV per atom above its competing phases of other formulas, which is within the functional's error, so it is taken as level with them, which narrows the chemical potentials' range or fixes them.", "At a charge of −1 the defect can capture an electron from the conduction-band bottom, which frees 3.21 eV. The atoms then move, by 3.0 amu^½ Å in mass-weighted distance, and give 1.44 eV to phonons, so the emission peaks at 1.77 eV. Of that relaxation, 0.45 eV is the correction for the cell's size, mostly for the ions' polarisation beyond it. The motion and its forces are only those within the cell. By the forces that set off that motion, the phonons' mean energy is 64 meV, and so the Huang–Rhys factor is 22. That makes the band 0.71 eV wide at half its height in the cold, and 0.78 eV at 300 K. The two states' parabolas cross 0.55 eV up, which is the classical barrier to capture without light. Any error in HSE06's gap passes into these energies. Stiff modes rule the phonons' mean energy, so the Huang–Rhys factor is a lower bound. This isn't the light of a transition within Zr's own d or f shells, which wasn't calculated. The electron is taken from its band's edge, though by this method it first traps itself in this crystal, by 0.84 eV, which would lower the zero-phonon line by as much. In our tests in GaN, this method's emission peaks were 0.15 to 0.9 eV too low.", "The closed shell at a charge of 0 came out unstable beside a stable open one, from whose structure it wasn't started. So a lower form or spin of it may have been missed, and its energy and levels aren't settled. By this method a hole also traps itself in the perfect crystal, by 0.88 eV, so no more than the rest of its depth binds it to the defect.", "These numbers aren't settled, and are only for information. The charges that came out stable are +1, −1 and −2. With the Fermi level at the valence-band top, the formation energy came out at 5.37 eV at a charge of 0. Counted from the valence-band top, the runs put the level (+1/−1) at 1.62 eV.", "O₂ is taken as no richer than at 1000 K and 1 bar, and all else is at 0 K. With the Fermi level less than 1.01 eV below the conduction-band bottom its energy is below zero, so it would form until it had pushed the Fermi level back."]}, "run_times": {"this_property": ["Our DFT code, HSE06 single point with band energies (68 atoms, 4 k-points, bands at 3 k-points): 6.5 min on 32 vCPUs (AMD EPYC).", "Our DFT code, r²SCAN single point with band energies (68 atoms, 24 k-points, bands at 4 k-points): 24 s on 16 vCPUs (AMD EPYC).", "Our DFT code, r²SCAN DFPT Γ-point phonons, permittivity and Born charges with their ground state (68 atoms, 8 k-points, further k-points of its own for the field's response): 4.9 min on 16 vCPUs (AMD EPYC).", "pydefect, finite-size charge corrections, 27 runs: 2 to 4 s each on 4 vCPUs, summing to 70 s.", "Our DFT code, r²SCAN single point, 7 runs (68 atoms, 1 k-point): from 30 s to 76 s (spin-polarised, charged cell) on 4 vCPUs (Intel Xeon), summing to 6.1 min.", "Our DFT code, r²SCAN single point with band energies (68 atoms, 24 k-points, bands at 11 k-points): 1.7 min on 4 vCPUs (Intel Xeon).", "Its runs, timed or not, include those on the perfect crystal, and any on an element, but not those behind its hull of competing phases."]}}